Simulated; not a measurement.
{"material": "amorphous Si₈₅Ca₁₅ oxide", "family": "silicate glasses and oxynitrides", "design": {"base": "Si", "second": "Ca", "second_percent": 15, "third": null, "third_percent": 0, "fourth": null, "fourth_percent": 0, "nitrogen": 0}, "nominal_atomic_percent": {"Ca": 5.26, "O": 64.91, "Si": 29.82}, "method": "One cell of this glass, which learned potentials quenched from the melt and DFT then relaxed. One cell's values scatter about the glass's. Springs kept the hot anions from pairing. So fast a quench leaves more disorder than a real glass has, and the composition may really crystallise or unmix. VASP then calculated the cells in r²SCAN+rVV10 at one k-point, without spin. A cell counts as relaxed if no force is over 0.15 eV/Å. A learned potential proposes how the ions follow a strain or a field, and directions in which it slides are pinned. That can leave one cell's modulus a fifth too high. The moduli are Voigt's averages, an upper bound. Neighbours are counted within 1.32 times the cation's usual distance to its three nearest anions, and their means are over the cations. The mean bond length averages each kind of bond's median. The formation energy is from the elements' crystals and molecules, whose runs had their own cutoff and k-meshes, with no correction. The electrons' responses are plain r²SCAN's. The spectrum is of independent electrons on a finer mesh, with the empty bands raised by HSE06's shift. Tauc's line is fitted where α is 30,000 to 200,000 per cm, and no gap is given where it ends well below the cells' lowest transitions. The index is at 633 nm, from ε∞ in a finite field, with that spectrum's dispersion.", "check_against_measurements": {"summary": "Against measurements on dense films and bulk glasses of oxides and oxynitrides, this method's mean error, and its root-mean-square error in a change, were: density 1% low and 5% (45 cases); Young's modulus 18% low and 21% (29 cases); index 1% high and 3% (34 cases); dielectric constant κ 3% low and 37% (76 cases); Tauc gap 13% low and 23% (31 cases, and 1 with no value). Over amorphous materials of all sorts, they were 1% high and 2% for 50 bond lengths, and 1% high and 13% for 53 coordination numbers. No formation energy or thermal conductivity was compared.", "properties": {"density": {"bar": "met", "least_change_taken_as_resolved": "12%"}, "Young's modulus": {"bar": "missed, with an error in a change of 21% (23% among films), against a bar of 11% and 64% for predicting no change", "least_change_taken_as_resolved": "26%"}, "refractive index": {"bar": "missed, with an error in a change of 4.1% among films, against a bar of 3.5% and 19% for predicting no change", "least_change_taken_as_resolved": "7%"}, "dielectric constant κ": {"bar": "missed, with an error in a change of 37% (45% among films), against a bar of 15% and 90% for predicting no change", "least_change_taken_as_resolved": "45%"}, "Tauc gap": {"bar": "missed, with an error in a change of 23%, against a bar of 9% and 39% for predicting no change", "least_change_taken_as_resolved": "26%"}, "mean bond length": {"bar": "missed, with an error in a change of 2.7% among films, against a bar of 2% and 22% for predicting no change", "least_change_taken_as_resolved": "4%"}, "mean coordination number": {"bar": "missed, with an error in a change of 13% (15% among films), against a bar of 10% and 69% for predicting no change", "least_change_taken_as_resolved": "17%"}}}, "atoms_in_the_cell": {"Ca": 5, "O": 65, "Si": 30}, "density_g_per_cm3": 2.419, "mean_coordination": 4.286, "mean_bond_length_angstrom": 1.791, "formation_energy_ev_per_atom": -3.03, "static_dielectric_constant": 5.348, "refractive_index": 1.518, "tauc_gap_ev": 7.005, "electronic_dielectric_constant": 2.277, "hse06_gap_between_levels_at_gamma_ev": 5.497, "failures": ["It gave no elastic constants. They came out unstable, which this method's noise can cause."], "structure_from_the_learned_potential": {"cubic_cell_side_angstrom": 11.296, "positions_angstrom": {"Ca": [[9.127, 7.796, 6.864], [7.869, 3.557, 6.685], [8.53, 3.703, 2.14], [10.403, 9.417, 10.695], [8.537, 0.039, 8.288]], "O": [[2.242, 1.448, 1.847], [5.68, 10.029, 4.278], [9.181, 1.126, 1.868], [8.863, 2.23, 8.623], [7.591, 8.723, 11.248], [7.705, 4.363, 9.482], [7.34, 10.565, 1.736], [2.194, 6.074, 5.707], [5.907, 9.249, 9.212], [8.491, 8.866, 8.847], [4.571, 4.387, 0.38], [3.395, 3.559, 5.841], [4.048, 2.508, 10.053], [5.211, 9.006, 1.033], [1.93, 7.335, 9.953], [1.258, 5.954, 2.128], [7.963, 0.083, 4.114], [2.075, 3.45, 0.322], [3.317, 9.582, 9.574], [2.818, 4.879, 9.666], [5.045, 0.072, 10.447], [1.134, 10.655, 6.443], [7.827, 8.82, 5.015], [3.96, 8.441, 3.24], [7.3, 8.076, 2.47], [8.76, 4.053, 4.288], [6.141, 4.585, 2.698], [11.087, 5.222, 4.271], [9.185, 6.358, 10.506], [0.056, 1.691, 0.357], [4.639, 11.102, 7.872], [0.33, 3.36, 2.3], [9.413, 0.125, 10.587], [2.213, 1.329, 5.119], [9.741, 9.989, 2.857], [0.777, 9.371, 8.735], [2.104, 4.258, 3.797], [0.749, 10.873, 3.783], [3.082, 10.145, 4.94], [9.992, 9.983, 7.11], [3.964, 11.048, 2.636], [0.313, 8.01, 6.508], [9.0, 2.728, 11.219], [7.007, 5.389, 0.489], [9.121, 6.815, 4.033], [4.809, 6.574, 1.584], [6.583, 6.552, 4.48], [0.996, 5.916, 8.002], [6.836, 10.845, 6.452], [4.294, 5.546, 4.304], [2.646, 7.951, 7.539], [0.644, 8.432, 2.91], [2.585, 7.971, 1.12], [0.285, 5.301, 10.477], [11.189, 7.453, 0.551], [9.95, 5.201, 1.431], [6.678, 2.133, 10.476], [4.099, 2.271, 3.54], [6.851, 6.846, 9.533], [6.201, 4.057, 5.41], [4.869, 1.712, 1.122], [0.291, 10.255, 1.065], [6.588, 1.741, 7.666], [4.778, 1.213, 5.747], [9.274, 5.604, 6.347]], "Si": [[1.119, 7.493, 1.687], [7.695, 5.727, 10.342], [1.763, 11.083, 5.025], [1.494, 5.809, 9.545], [9.537, 5.361, 4.772], [7.212, 8.435, 9.681], [6.813, 9.099, 1.317], [5.675, 0.687, 6.969], [9.784, 1.309, 0.29], [7.702, 7.546, 3.937], [3.629, 2.135, 5.098], [3.795, 1.317, 2.271], [5.853, 5.093, 4.303], [10.465, 5.977, 0.178], [8.595, 11.1, 2.632], [3.003, 4.88, 4.961], [5.589, 5.219, 1.298], [1.163, 2.472, 1.222], [4.162, 9.938, 3.785], [2.228, 8.586, 8.981], [8.056, 2.796, 9.856], [5.191, 1.631, 10.823], [4.096, 7.993, 1.704], [0.21, 9.57, 7.159], [1.54, 6.94, 6.86], [7.091, 10.294, 4.961], [3.37, 3.811, 10.749], [0.083, 9.95, 2.598], [4.717, 10.329, 9.273], [0.745, 4.735, 3.082]]}}, "structure_relaxed_by_dft": {"cubic_cell_side_angstrom": 11.266, "positions_angstrom": {"Ca": [[9.104, 7.784, 6.829], [7.857, 3.559, 6.678], [8.499, 3.684, 2.134], [10.354, 9.377, 10.671], [8.527, 0.028, 8.28]], "O": [[2.244, 1.428, 1.849], [5.659, 9.994, 4.317], [9.16, 1.134, 1.867], [8.862, 2.208, 8.583], [7.57, 8.696, 11.215], [7.681, 4.339, 9.422], [7.304, 10.557, 1.73], [2.19, 6.077, 5.672], [5.89, 9.209, 9.165], [8.491, 8.829, 8.827], [4.558, 4.362, 0.374], [3.386, 3.562, 5.833], [4.044, 2.484, 10.011], [5.186, 8.997, 1.016], [1.913, 7.308, 9.934], [1.259, 5.93, 2.107], [7.929, 0.105, 4.111], [2.073, 3.429, 0.311], [3.299, 9.561, 9.563], [2.815, 4.859, 9.619], [5.064, 0.056, 10.418], [1.131, 10.66, 6.449], [7.807, 8.808, 5.02], [3.962, 8.407, 3.237], [7.277, 8.066, 2.466], [8.725, 4.06, 4.268], [6.131, 4.57, 2.686], [11.067, 5.203, 4.262], [9.161, 6.322, 10.469], [0.067, 1.665, 0.342], [4.618, 11.074, 7.847], [0.329, 3.333, 2.289], [9.364, 0.119, 10.564], [2.218, 1.336, 5.085], [9.691, 9.955, 2.862], [0.753, 9.34, 8.714], [2.109, 4.243, 3.776], [0.724, 10.847, 3.786], [3.051, 10.1, 4.939], [9.948, 9.967, 7.063], [3.971, 11.016, 2.655], [0.31, 8.006, 6.477], [8.992, 2.733, 11.177], [6.992, 5.355, 0.473], [9.117, 6.819, 4.027], [4.805, 6.563, 1.56], [6.587, 6.523, 4.473], [0.984, 5.904, 7.971], [6.841, 10.86, 6.466], [4.295, 5.536, 4.29], [2.638, 7.934, 7.526], [0.621, 8.396, 2.922], [2.568, 7.965, 1.12], [0.282, 5.273, 10.453], [11.146, 7.434, 0.551], [9.923, 5.185, 1.446], [6.678, 2.13, 10.469], [4.113, 2.284, 3.525], [6.823, 6.819, 9.497], [6.182, 4.009, 5.388], [4.867, 1.699, 1.118], [0.272, 10.217, 1.07], [6.527, 1.793, 7.691], [4.777, 1.209, 5.722], [9.26, 5.594, 6.336]], "Si": [[1.106, 7.476, 1.686], [7.672, 5.696, 10.294], [1.75, 11.064, 5.017], [1.485, 5.783, 9.514], [9.521, 5.357, 4.757], [7.196, 8.405, 9.646], [6.785, 9.086, 1.308], [5.655, 0.717, 6.971], [9.76, 1.307, 0.287], [7.688, 7.539, 3.931], [3.636, 2.143, 5.08], [3.799, 1.31, 2.271], [5.85, 5.066, 4.291], [10.435, 5.954, 0.183], [8.56, 11.081, 2.629], [2.999, 4.874, 4.942], [5.574, 5.201, 1.285], [1.168, 2.447, 1.213], [4.151, 9.9, 3.8], [2.209, 8.565, 8.969], [8.042, 2.776, 9.812], [5.19, 1.615, 10.79], [4.081, 7.979, 1.693], [0.2, 9.565, 7.137], [1.533, 6.932, 6.831], [7.073, 10.286, 4.978], [3.364, 3.788, 10.702], [0.065, 9.915, 2.607], [4.703, 10.294, 9.245], [0.744, 4.714, 3.062]]}}, "run_times": ["melt and quench on the learned potential PET-MAD-S 1.6 (with VASP's single points, to correct its pressure), 6 runs (100 to 102 atoms): 6,552 to 7,205 s each on 4 vCPUs (AMD EPYC).", "r²SCAN+rVV10 relaxation in VASP, 6 runs (100 to 102 atoms): 308 to 708 s each on 16 vCPUs (AMD EPYC, Intel Xeon).", "r²SCAN response to a field in VASP, 4 runs (100 to 102 atoms): 1,698 to 2,013 s each on 16 vCPUs (AMD EPYC).", "r²SCAN response to a field in VASP (again, by damped steps, as the Born charges had missed their sum rule), 2 runs (100 atoms): 1,544 to 1,910 s each on 16 vCPUs (AMD EPYC).", "r²SCAN+rVV10 force constants in VASP, 4 runs (100 to 102 atoms): 508 to 646 s each on 16 vCPUs (AMD EPYC).", "r²SCAN+rVV10 elastic constants in VASP, with no result: 2,038 s on 16 vCPUs (AMD EPYC).", "HSE06 levels in VASP, 4 runs (100 to 102 atoms): 149 to 241 s each on 16 vCPUs (AMD EPYC).", "r²SCAN optical spectrum in VASP, 4 runs (100 to 102 atoms): 466 to 881 s each on 16 vCPUs (AMD EPYC).", "r²SCAN+rVV10 elastic constants in VASP, 5 runs (100 to 102 atoms): 724 to 1,412 s each on 16 vCPUs (AMD EPYC, Intel Xeon)."]}